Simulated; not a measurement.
{"material": "amorphous Ta₅₅W₃₄Ge₁₁ oxide", "family": "optical oxide films and glasses", "design": {"base": "Ta", "second": "W", "second_percent": 34, "third": "Ge", "third_percent": 11, "fourth": null, "fourth_percent": 0}, "nominal_atomic_percent": {"Ge": 3.04, "O": 72.34, "Ta": 15.21, "W": 9.41}, "method": "The learned potential PET-MAD-S 1.6 cooled 6 melts of about 100 atoms (starting temperature 4200 to 4400 K) at 93 to 97 K/ps, with its pressure corrected to DFT's, to 45% of their starting temperature, and then to 300 K in a few ps. r²SCAN+rVV10 then relaxed each glass's atoms and volume at 0 K. Springs kept the hot anions from pairing. So fast a quench leaves more disorder than a real glass has, and the composition may really crystallise or unmix. VASP then calculated the cells in r²SCAN+rVV10 at one k-point, without spin. A cell counts as relaxed if no force is over 0.15 eV/Å. A learned potential proposes how the ions follow a strain or a field, and directions in which it slides are pinned. That can leave one cell's modulus a fifth too high. The moduli are Voigt's averages, an upper bound. Neighbours are counted within 1.32 times the cation's usual distance to its three nearest anions, and their means are over the cations. The mean bond length averages each kind of bond's median. The formation energy is from the elements' crystals and molecules, whose runs had their own cutoff and k-meshes, with no correction. The electrons' responses are plain r²SCAN's. The spectrum is of independent electrons on a finer mesh, with the empty bands raised by HSE06's shift. Tauc's line is fitted where α is 30,000 to 200,000 per cm, and no gap is given where it ends well below the cells' lowest transitions. The index is at 633 nm, from ε∞ in a finite field, with that spectrum's dispersion.", "check_against_measurements": {"summary": "Against measurements on dense films and bulk glasses of oxides and oxynitrides, this method's mean error, and its root-mean-square error in a change, were: density 1% low and 5% (45 cases); Young's modulus 18% low and 21% (29 cases); index 1% high and 3% (34 cases); dielectric constant κ 3% low and 37% (76 cases); Tauc gap 13% low and 23% (31 cases, and 1 with no value). Over amorphous materials of all sorts, they were 1% high and 2% for 50 bond lengths, and 1% high and 13% for 53 coordination numbers. No formation energy or thermal conductivity was compared.", "properties": {"density": {"bar": "met", "least_change_taken_as_resolved": "12%"}, "Young's modulus": {"bar": "missed, with an error in a change of 21% (23% among films), against a bar of 11% and 64% for predicting no change", "least_change_taken_as_resolved": "26%"}, "refractive index": {"bar": "missed, with an error in a change of 4.1% among films, against a bar of 3.5% and 19% for predicting no change", "least_change_taken_as_resolved": "7%"}, "dielectric constant κ": {"bar": "missed, with an error in a change of 37% (45% among films), against a bar of 15% and 90% for predicting no change", "least_change_taken_as_resolved": "57%"}, "Tauc gap": {"bar": "missed, with an error in a change of 23%, against a bar of 9% and 39% for predicting no change", "least_change_taken_as_resolved": "26%"}, "mean bond length": {"bar": "missed, with an error in a change of 2.7% among films, against a bar of 2% and 22% for predicting no change", "least_change_taken_as_resolved": "4%"}, "mean coordination number": {"bar": "missed, with an error in a change of 13% (15% among films), against a bar of 10% and 69% for predicting no change", "least_change_taken_as_resolved": "17%"}}}, "density_g_per_cm3": {"mean": 6.041, "standard_error": 0.126, "cells": 6}, "youngs_modulus_gpa": {"mean": 53.263, "standard_error": 5.994, "cells": 5}, "refractive_index": {"mean": 1.897, "standard_error": 0.021, "cells": 4}, "static_dielectric_constant": {"mean": 11.45, "standard_error": 1.051, "cells": 4}, "tauc_gap_ev": {"mean": 4.285, "standard_error": 0.041, "cells": 4}, "mean_coordination": {"mean": 5.199, "standard_error": 0.04, "cells": 6}, "mean_bond_length_angstrom": {"mean": 1.896, "standard_error": 0.002, "cells": 6}, "formation_energy_ev_per_atom": {"mean": -2.585, "standard_error": 0.018, "cells": 6}, "reuss_lower_bound_on_youngs_modulus_gpa": 46.417, "neighbours": {"Ge": {"O": {"number": 4.333, "median_distance_angstrom": 1.764}}, "O": {"Ge": {"number": 0.18, "median_distance_angstrom": 1.764}, "Ta": {"number": 1.182, "median_distance_angstrom": 1.951}, "W": {"number": 0.627, "median_distance_angstrom": 1.832}}, "Ta": {"O": {"number": 5.576, "median_distance_angstrom": 1.951}}, "W": {"O": {"number": 4.857, "median_distance_angstrom": 1.832}}}, "spectrum": {"note": "Near and below the gap it includes the defect states that so fast a quench leaves.", "photon_energy_ev": [3.3, 3.8, 4.3, 4.8, 5.3, 5.8, 6.3, 6.8, 7.3], "epsilon_2": [0.0, 0.001, 0.032, 0.408, 1.33, 2.942, 4.243, 4.717, 4.304]}, "notes_on_the_results": {"remarks": ["Cell 1 gave no elastic constants. They came out unstable, which this method's noise can cause.", "HSE06's highest filled and lowest empty levels at Γ, which may be a defect's, lie 4.42, 3.86, 4.24, 4.21 eV apart in the cells. It puts the six levels on each side of the gap 1.04 eV further apart, on average, than r²SCAN does.", "Tauc's line is fitted to the cells' mean r²SCAN spectrum of independent electrons, raised by that much, where α is 30,000 to 200,000 cm⁻¹. α first reaches 10,000 cm⁻¹ at 4.45 eV and 100,000 cm⁻¹ at 5.15 eV.", "The cells' own indices are 1.948, 1.847, 1.893, 1.899, and those cells' mean density is 5.881 g/cm³."]}, "run_times": ["melt and quench on the learned potential PET-MAD-S 1.6 (with VASP's single points, to correct its pressure), 6 runs (98 to 101 atoms): 8,187 to 12,765 s each on 4 vCPUs (AMD EPYC).", "r²SCAN+rVV10 relaxation in VASP, 6 runs (98 to 101 atoms): 1,130 to 4,461 s each on 16 vCPUs (AMD EPYC).", "r²SCAN response to a field in VASP, 4 runs (98 to 101 atoms): 2,803 to 4,700 s each on 16 vCPUs (AMD EPYC).", "r²SCAN response to a field in VASP (again, by damped steps, as the Born charges had missed their sum rule), 2 runs (101 atoms): 4,470 to 6,234 s each on 16 vCPUs (AMD EPYC).", "r²SCAN+rVV10 force constants in VASP, 4 runs (98 to 101 atoms): 1,278 to 2,250 s each on 16 vCPUs (AMD EPYC).", "r²SCAN+rVV10 elastic constants in VASP, with no result: 2,708 s on 16 vCPUs (AMD EPYC).", "HSE06 levels in VASP, 4 runs (98 to 101 atoms): 343 to 376 s each on 16 vCPUs (AMD EPYC, Intel Xeon).", "r²SCAN optical spectrum in VASP, 4 runs (98 to 101 atoms): 747 to 1,417 s each on 16 vCPUs (AMD EPYC, Intel Xeon).", "r²SCAN+rVV10 elastic constants in VASP, 5 runs (98 to 101 atoms): 2,672 to 3,819 s each on 16 vCPUs (AMD EPYC)."]}